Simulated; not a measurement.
{"formula": "LaY2As3", "space_group": "Immm", "property": "Bader charges", "method": {"name": "r²SCAN+rVV10, with Bader's analysis of the density", "program": "our DFT code", "known_error": "In our tests on over 100 crystals, our DFT code's and VASP's mean charges of an element differed by 0.01 e in the median, and by about 0.3 e at most, in perchlorates, where our DFT code's match a calculation with all the electrons."}, "notes": ["A Bader charge is not an oxidation state: in a salt it's usually smaller, and in an alloy it also counts how the atoms share the space.", "Our own script averages the atoms' charges, and gives any maximum of the density on a bond between two like atoms of a non-metal or metalloid to those atoms.", "Electrons between the atoms, as in an electride, count as an atom's unless the density has a maximum there."], "caution": "The crystal's structure or ground state is in some doubt; see the notes after the results.", "structure": {"cell": {"a": 4.189, "b": 5.95, "c": 12.579}, "sites": [["La", "2a", 0, 0, 0], ["Y", "4i", 0, 0, 0.3342], ["As", "2d", 0.5, 0, 0.5], ["As", "4j", 0.5, 0, 0.174]], "relaxed_in": "r²SCAN+rVV10", "starting_structure": "a calculated one from the Alexandria database"}, "values": {"mean_charges_e": {"La": 1.65, "Y": 1.83, "As": -1.77}, "mean_basin_volumes_Å3": {"La": 21.8, "Y": 16.0, "As": 34.3}}, "ground_state": {"method": "r²SCAN+rVV10", "program": "our DFT code", "energy_above_hull_meV_per_atom": 24, "magnetic_order": "none"}, "notes_on_the_results": {"notes": ["The remaining notes are on the crystal's structure and ground state.", "Another structure of this formula, one from OQMD in space group P-3m1, lies 11 meV per atom below the crystal."]}, "run_times": {"this_property": ["Our DFT code, r²SCAN+rVV10 single point with Bader charges (6 atoms, 540 k-points): 21 s on 4 vCPUs (AMD EPYC)."]}}